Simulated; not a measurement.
{"formula": "Pt2CrAl", "space_group": "P4/mmm", "property": "magnetic ground state among collinear orders", "method": {"name": "r²SCAN", "program": "dft", "known_error": "On metals of V to Ni other than oxides and halides in our tests, it told rightly whether a magnet has a net moment or is an antiferromagnet in 82 of 96, made strong magnets' net moments 14% too large on average, and gave moments to 13 of 22 that have no magnetic order. Its competing phases and elements may have used any of our builds. Put on one zero, their energies agreed within 0.13 meV per atom in nine of ten, but about one magnetic run in fifty ended in another state."}, "notes": ["The moments are spins alone, and a site's is that within a sphere whose radius is about 0.4 of its atom's shortest bond.", "The values with spin–orbit coupling rest on a further run, with no atom moved and the spins started along c. All the others leave it out.", "r²SCAN puts the magnetic metals Cr, Fe and Co too low in energy beside many of their compounds, so one that has been made can seem unstable, most of all where that element is among its competing phases.", "Plain r²SCAN's moments in the antiferromagnetic metals that we tested were about right where the measured ones are large, but 1 to 2 μB too high where those are about 2 μB or less. Plain r²SCAN also gives moments, small or large, to many metals that have no magnetic order."], "caution": "Some of these results are doubtful; see the notes after them.", "structure": {"cell": {"a": 4, "c": 3.656}, "sites": [["Pt", "2e", 0, 0.5, 0.5], ["Cr", "1a", 0, 0, 0], ["Al", "1c", 0.5, 0.5, 0]], "relaxed_in": "r²SCAN", "starting_structure": "a calculated one from the Alexandria database"}, "values": {"magnetic_order": "antiferromagnetic", "kind_of_order_is_decided_in_this_method": true, "net_moment_μB_per_formula_unit": 0.0, "site_moments_μB": {"Cr": [3.42, -3.42]}, "with_spin_orbit": {"sizes_of_spin_moments_μB": {"Cr": 3.41}}, "without_it_on_the_same_k_points": {"sizes_of_spin_moments_μB": {"Cr": 3.43}}, "list_of_orders": [{"order": "the ground state's order (spins opposed in all of the Cr–Cr pairs at 3.59 Å and all at 4.03 Å)", "energy_meV_per_magnetic_atom": -5.5}, {"order": "parallel spins", "energy_meV_per_magnetic_atom": 0}, {"order": "spins opposed in all of the Cr–Cr pairs at 3.59 Å and 3/4 at 4.03 Å", "energy_meV_per_magnetic_atom": 36}, {"order": "spins opposed in half of the Cr–Cr pairs at 3.59 Å and half at 4.03 Å", "energy_meV_per_magnetic_atom": 45}]}, "ground_state": {"method": "r²SCAN", "program": "dft", "energy_above_hull_meV_per_atom": 61}, "notes_on_the_results": {"notes": ["By their coarse meshes of k-points, the list's energies can be several meV off.", "Another structure of this formula, one built by analogy with a form of Pt₂MnAl, in space group I4/mmm, lies 36 meV per atom below the crystal.", "Spins are opposed in all of the Cr–Cr pairs at 3.66 Å and in all at 4.00 Å. The spins form alternating (111) layers, 2.2 Å apart.", "This is the lowest state found from ten collinear starts. The list's distances and energies, per Cr, are from rougher runs with fewer k-points, on the structure relaxed from parallel spins. With the two compared states relaxed and with the full k-points, this state lies 17.0 meV per Cr below parallel spins. The list leaves out further states, from +54 up.", "This order ends lower than in the list, after a relaxation that strains the crystal by up to 1.7%."]}}